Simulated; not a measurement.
{"formula": "HfNiZn5", "space_group": "P4/mmm", "property": "Bader charges", "method": {"name": "r²SCAN, with Bader's analysis of the density", "program": "our DFT code", "known_error": "In our tests on over 100 crystals, our DFT code's and VASP's mean charges of an element differed by 0.01 e in the median, and by about 0.3 e at most, in perchlorates, where our DFT code's match a calculation with all the electrons."}, "notes": ["Sites are numbered by element in the order of the structure's list, and are given only where an element's atoms differ by 0.05 e or more.", "A Bader charge is not an oxidation state: in a salt it's usually smaller, and in an alloy it also counts how the atoms share the space.", "Our own script averages the atoms' charges, and gives any maximum of the density on a bond between two like atoms of a non-metal or metalloid to those atoms.", "Electrons between the atoms, as in an electride, count as an atom's unless the density has a maximum there.", "The values leave out spin–orbit coupling."], "values": {"mean_charges_e": {"Hf": 1.41, "Ni": -0.56, "Zn": -0.17}, "charges_of_unlike_sites_e": {"Zn1": -0.42, "Zn2": -0.11}, "mean_basin_volumes_Å3": {"Hf": 14.6, "Ni": 14.1, "Zn": 15.7}}, "structure": {"cell": {"a": 4.141, "c": 6.248}, "sites": [["Hf", "1a", 0, 0, 0], ["Ni", "1b", 0, 0, 0.5], ["Zn", "1c", 0.5, 0.5, 0], ["Zn", "4i", 0, 0.5, 0.2968]], "relaxed_in": "r²SCAN", "starting_structure": "a calculated one from the Alexandria database"}, "ground_state": {"method": "r²SCAN", "program": "our DFT code", "energy_above_hull_meV_per_atom": 37, "magnetic_order": "none"}, "run_times": {"this_property": ["Our DFT code, r²SCAN single point with Bader charges (7 atoms, 810 k-points): 26 s on 4 vCPUs (AMD EPYC)."]}}